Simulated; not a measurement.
{"formula": "Ba4TiAs4", "space_group": "P-43n", "property": "surface energy and band edges", "of": {"face": "(1 0 0)", "terminations": ["4 Ba (out of Ba4As2), with 2 Ba at 0.16 Å, 2 As at 0.49 Å, 4 As at 0.58 Å and 3 Ti at 2.00 Å beneath it as cut", "2 Ba, with 2 As (out of Ba4As2) at 0.76 Å and Ti at 2.12 Å beneath it as cut"]}, "method": {"name": "r²SCAN+rVV10 on a slab, with HSE06 for the band edges that are marked so", "program": "dft", "known_error": "In our tests on ten faces, ionisation energies were on average 0.4 eV off in HSE06 and 0.8 in r²SCAN, and up to 1.1 and 1.7 too low (MgO), and seven faces' affinities 0.3 and 0.4 eV off on average, and up to 0.9 and 1.2; the surface energy is untested."}, "notes": ["The band edges are the crystal's own, and leave out the face's states in the gap, which either side may hold.", "The cut isn't flat, but goes round some atoms.", "The cut breaks 13.3 Ba–As (3.31 to 3.39 Å) bonds per nm², for the two new faces together.", "The slab's two sides differ, so its energy and stress are their means, and any pair of numbers is in the order of the terminations.", "The slab is bare and stoichiometric. A learned potential (PET-OMat) chose its cut and starting positions, from which r²SCAN+rVV10 relaxed it, with its middle held. A reconstruction may have been missed.", "The remaining notes are on the crystal's structure and ground state.", "The gap in r²SCAN+rVV10 is typically 20 to 30% too narrow, by our tests."], "caution": "Some of these results are doubtful; see the notes after them.", "values": {"mean_surface_energy_J_per_m2": 0.78, "ionisation_energy_eV": [2.7, 2.53], "electron_affinity_eV": [1.42, 1.25], "ionisation_energy_hse06_eV": [2.82, 2.67], "electron_affinity_hse06_eV": [1.2, 1.05], "empty_surface_states_below_conduction_bottom_eV": 0.35, "mean_tensile_surface_stress_averaged_over_directions_N_per_m": 0.2, "outer_atoms_move_out_from_slab_middle_A": [{"Ba": -0.15}, {"Ba": -0.09}]}, "structure": {"cell": {"a": 13.456}, "sites": [["Ba", "8e", 0.1485, 0.1485, 0.1485], ["Ba", "24i", 0.0924, 0.3515, 0.8635], ["Ti", "2a", 0, 0, 0], ["Ti", "6c", 0.25, 0.5, 0], ["As", "8e", 0.394, 0.394, 0.394], ["As", "24i", 0.105, 0.3513, 0.612]], "relaxed_in": "r²SCAN+rVV10", "starting_structure": "a measured one from the Crystallography Open Database", "slab": {"atoms": 144, "thickness_A": 26.9, "surface_cell": {"a": 13.46, "b": 13.46, "gamma": 90.0}}}, "ground_state": {"method": "r²SCAN+rVV10", "program": "dft", "energy_above_hull_meV_per_atom": 0, "magnetic_order": "none"}, "notes_on_the_results": {"notes": ["Another cut of this face, which the learned potential puts about as low or lower, wasn't calculated to the end or failed a check."]}, "run_times": {"this_property": ["The learned potential PET-OMat, first guess at the structure, which DFT may not use (72 atoms): 10 s on 4 vCPUs (AMD EPYC).", "The learned potential PET-OMat, screening and relaxations of candidate slabs, 6 runs: from 8 s (at most 128 atoms) to 5.0 min (at most 200 atoms, 4 faces) on 16 vCPUs (AMD EPYC), summing to 13 min.", "r²SCAN+rVV10 single point, 19 runs: from 27 s (72 atoms, 3×3×3 k-mesh) to 12 min (144 atoms, 25 k-points, cell with vacuum) on 16 vCPUs, summing to 57 min.", "r²SCAN+rVV10 single point, 10 runs (cell with vacuum): from 3.9 min (216 atoms, 3 k-points) to 30 min (216 atoms, 10 k-points) on 32 vCPUs, summing to 2.4 h.", "r²SCAN+rVV10 relaxation in a fixed cell, 5 runs (cell with vacuum): from 61 s (72 atoms, 4 k-points, 5 steps) to 11 min (144 atoms, 2 k-points, 5 steps) on 16 vCPUs, summing to 33 min.", "r²SCAN+rVV10 relaxation in a fixed cell, 4 runs (cell with vacuum): from 7.7 min (216 atoms, 2 k-points, 6 steps) to 36 min (216 atoms, 6 k-points, 6 steps) on 32 vCPUs (Intel Xeon), summing to 65 min.", "r²SCAN+rVV10 single point with band energies, 2 runs: 22 s (72 atoms, 4 k-points, bands at 1 k-point) and 10 min (144 atoms, 9 k-points, bands at 14 k-points, cell with vacuum) on 16 vCPUs (AMD EPYC).", "r²SCAN+rVV10 single point with band energies, 3 runs (216 atoms, cell with vacuum): from 25 min (3 k-points, bands at 10 k-points) to 54 min (10 k-points, bands at 10 k-points) on 32 vCPUs (Intel Xeon), summing to 1.8 h.", "HSE06 single point (72 atoms, 4 k-points): 41 s on 32 vCPUs (AMD EPYC).", "HSE06 single point (72 atoms, 4 k-points, cell with vacuum): 5.9 min on 16 vCPUs (AMD EPYC).", "HSE06 single point, out of memory (144 atoms, 2 k-points, cell with vacuum): 11 s on 16 vCPUs (AMD EPYC).", "Together these used 199 vCPU-hours.", "These runs were for 6 cuts of its faces together."]}}